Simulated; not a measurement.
{"property": "XPS core-level shifts at a defect", "host": "silicon", "formula": "Si", "space_group": "Fd-3m", "defect": "Pt on a site of Si next to Se on a site of Si", "symbol": "Pt_Si–Se_Si(+2)", "charge": 2, "series": ["Core-level shifts of Se in silicon", "Core-level shifts of the host's atoms around a guest on a site of Si next to Se on a site of Si in silicon"], "method": "Every value is calculated by DFT, and not measured, in the plane-wave PAW program VASP 6.6.1. The cell has 216 sites, on a lattice from r²SCAN in our DFT code, with one mean-value k-point, a cutoff of 320 eV and the PAW files Pt, Se_GW and Si_GW. The start is the lowest state of this charge in an earlier search of many sites, shapes and spins, in r²SCAN and HSE06. Its relaxation is in the meta-GGA r²SCAN, as a closed shell. That state's bonds, charges and core levels are used to choose at most three atoms, within 5.5 Å of the defect. On that structure, r²SCAN, the screened hybrid HSE06 and the GGA PBEsol give each one's binding energy as the difference of two total energies (ΔSCF), without and with a whole core hole. Its electron leaves the cell, the valence electrons relax, and the atoms and the other core electrons are held. The hole has no spin, and there is no spin–orbit coupling. Such an energy holds a constant of the PAW file, so only its shift is given, from a reference in the same supercell. Our own code aligns each cell with the perfect one by its far atoms' core levels, and takes out the potential of a charged defect's images, as Kumagai and Oba's point charges (Phys. Rev. B 89, 195205) in the crystal's calculated static permittivity. The warm-ups start from neutral atoms' density, which in a charged cell draws a harmless warning from VASP's mixer (BRMIX).", "definitions": "A positive shift is to a higher binding energy. It's that between two peaks of one sample, with one Fermi level, in the limit of few defects. A defect that moves the Fermi level also moves all the peaks together, which isn't counted. A charged defect's own potential is counted, with no screening by free carriers or by a nearby defect of the other sign. The initial-state part is from the Kohn–Sham core level in the ground state, and the screening part is the rest, which is negative where the electrons screen the hole better than at the reference. The final state is the one that an SCF with a closed shell reached, and there are no satellites, widths or intensities. Few atoms lie beside a dilute defect, so a shift doesn't show that its peak could be seen. A small v is a vacancy.", "lab_check": "This method missed its lab check, whose mark was a mean miss of 25%. On 36 shifts of a host's atom with one or two known bonds changed, r²SCAN's mean miss was 0.63 eV, or 56% of the measured shifts' mean size (59% in HSE06 and 52% in PBEsol). Of the 34 that were measured at 0.3 eV or more, it gave 33 the right sign and 1 almost no shift, but it gave the smaller shift of Si–H in silicon the wrong sign. All are lines of O, C, Si, Ge or As, so no metal's line was checked, and none was measured at a lone defect in a bulk crystal. They are of the same bond at a surface, at an interface or in a film, where its strain, screening and charge differ. Our shift was too large in 13 of the 14 where our defect was charged (mostly O–H), and too small in 15 of the 22 where it was neutral. On 6 shifts between two forms of a guest, mostly in heavily doped or implanted samples, r²SCAN's mean miss was 2.55 eV (89%), with every sign right. Most of that miss is from two shifts in SiO₂ between forms of opposite charge, which it made about 2.5 times too large.", "known_error": "In our tests in r²SCAN, a cell about twice as large moved 35 shifts at 16 charged defects by a mean 0.02 eV (1.5% of their mean size) and at most 0.08, and 12 shifts at 6 neutral ones by a mean 0.04 eV (6%) and at most 0.15, at a deep defect in silicon. A cutoff of 600 eV with harder PAW files for the light elements moved 20 shifts by a mean 0.01 eV (0.7%). Like atoms' core levels in the perfect cells differ by up to 0.04 eV, and mostly by under 0.01, so a shift of under 0.1 eV means little. Searching 61 defects again, with three times the random moves, found a lower state at 7 of their 183 stable charges (4%).", "notes": ["Of the reference Pt_Si(0): In the search for starts, another spin was too close to this closed shell to tell which is lower.", "With one k-point, atoms that should be alike beside a deep defect in silicon can differ in their places and shifts, and the most shifted of them is the one given. ", "In our tests on a few gas molecules, the frozen core of this PAW file for Si made Si 2p shifts about 10% larger than all-electron ΔSCF's in PySCF with bonds to F or Cl, and about 20% with bonds to O."], "lines": [{"line": "Se 3d", "atom": "Se1", "which": "the defect's own Se", "neighbours_in_r²SCAN": "3 Si at 2.44 to 2.46 Å and 1 Pt at 2.52 Å", "against": "the line of Se_Si(0) in the same crystal", "note": "With the hole in the reference the far atoms feel only part of the charge that they do of a hole in the perfect crystal (64% in r²SCAN, 72% in HSE06 and 62% in PBEsol). So some charge may have fallen towards that hole, or another final state may lie close by, and this shift is less sure.", "shift_eV": {"r²SCAN": 0.96, "HSE06": 1.04, "PBEsol": 0.86}, "agreement_between_methods": "The three methods agree on the sign. They span 0.18 eV, or 19% of their mean size.", "parts_in_r²SCAN_eV": {"initial_state": 0.78, "screening": 0.18}, "alignment_and_images_included_in_r²SCAN_eV": 0.4, "reference_sites_in_r²SCAN": [{"neighbours": "4 Si at 2.51 to 2.56 Å"}]}, {"line": "Pt 4f", "atom": "Pt2", "which": "the defect's own Pt", "neighbours_in_r²SCAN": "3 Si at 2.33 to 2.34 Å and 1 Se at 2.52 Å", "against": "the line of Pt_Si(0) in the same crystal", "no_value": {"r²SCAN": "With the core hole, the far atoms feel about half of the usual charge or less, by a rough test of ours. So unless a filled defect level is only polarised, the valence band may have given the defect much of an electron, leaving a hole spread over the cell, whose energy this cell can't give."}}, {"line": "Si 2p", "atom": "Si7", "which": "the Si whose bonds the defect changes most, or one of several such, which is on or near a site of its own, 2.5 Å from the nearest part of the defect", "neighbours_in_r²SCAN": "3 Si at 2.33 to 2.35 Å and 1 Se at 2.46 Å", "against": "the line of Si in the perfect crystal", "note": "With the hole the lowest empty level lies only 0.15 eV in PBEsol above the highest filled one, at this k-point, and the far atoms feel only part of the charge that they do of a hole in the perfect crystal (73% in PBEsol). So some charge may have fallen towards that hole, or another final state may lie close by, and this shift is less sure.", "shift_eV": {"r²SCAN": 1.28, "HSE06": 1.38, "PBEsol": 1.14}, "agreement_between_methods": "The three methods agree on the sign. They span 0.24 eV, or 19% of their mean size.", "parts_in_r²SCAN_eV": {"initial_state": 1.33, "screening": -0.05}, "alignment_and_images_included_in_r²SCAN_eV": 0.41, "reference_sites_in_r²SCAN": [{"neighbours": "4 Si at 2.36 Å"}]}], "structure_in_r²SCAN": {"shape": "One Se lies on a 4-fold site of Si, with 3 Si at 2.44 to 2.46 Å and 1 Pt at 2.52 Å. One Pt lies on a 4-fold site of Si, with 3 Si at 2.33 to 2.34 Å and 1 Se at 2.52 Å. Those two atoms are 2.52 Å apart.", "largest_force_eV_per_Å": 0.02, "triplet_above_the_closed_shell_at_this_structure_and_k_point_eV": 0.56, "nearest_and_most_shifted_atoms": {"columns": "atom, x, y and z (Å from the defect's middle), and initial-state shift (eV; Pt 4f, Se 3d and Si 2p) from its own site in the perfect crystal, or for one of the defect's own atoms from its reference", "rows": ["Se1 -0.737 0.710 0.737 +0.78", "Pt2 0.737 -0.710 -0.736 +0.42", "Si3 2.182 0.411 -2.182 +0.84", "Si4 2.180 -2.150 0.418 +0.86", "Si5 -0.418 -2.150 -2.179 +0.86", "Si6 -2.072 -0.833 2.072 +1.31", "Si7 0.832 2.065 2.056 +1.33", "Si8 -2.056 2.065 -0.832 +1.33", "Si9 -3.359 0.619 3.359 +0.47", "Si10 -0.613 3.361 3.351 +0.50", "Si11 -3.351 3.361 0.613 +0.50", "Si12 3.489 1.865 -0.802 +0.58", "Si13 0.802 1.864 -3.489 +0.58", "Si14 0.802 -3.470 1.857 +0.58", "Si15 -1.857 -3.470 -0.801 +0.58", "Si16 3.492 -0.782 1.864 +0.59", "Si17 -0.532 3.282 -2.151 +0.61", "Si18 2.151 3.282 0.532 +0.61"]}, "references": {"Pt_Si(0)": "One Pt lies on a 4-fold site of Si, with 4 Si at 2.33 to 2.35 Å.", "Se_Si(0)": "One Se lies on a 4-fold site of Si, with 4 Si at 2.51 to 2.56 Å."}, "primitive_cell_Å": ["0.0000 2.7221 -2.7221", "-2.7221 -2.7221 0.0000", "0.0000 2.7221 2.7221"], "supercell_matrix": [[-3, -6, -3], [-3, 0, 3], [-3, 0, -3]], "nearest_image_Å": 16.3}, "run_times": ["r²SCAN relaxation in VASP, with core levels and a triplet's single point, 3 runs (216 atoms): 715 to 1,203 s each on 16 vCPUs (AMD EPYC, Intel Xeon).", "r²SCAN relaxation of the perfect cell in VASP, with core levels and Bader charges (216 atoms): 466 s on 16 vCPUs (AMD EPYC).", "r²SCAN single point in VASP, and its Bader charges in critic2 (216 atoms): 447 s on 16 vCPUs (Intel Xeon).", "r²SCAN single points without a core hole and with each, in VASP, from a semilocal warm-up, 4 runs (216 atoms): 386 to 2,395 s each on 16 vCPUs (AMD EPYC, Intel Xeon).", "HSE06 single point without a core hole, in VASP, from a semilocal warm-up, 3 runs (216 atoms): 1,047 to 1,401 s each on 16 vCPUs (AMD EPYC).", "HSE06 single point with a core hole, in VASP, from a semilocal warm-up, 4 runs (216 atoms): 870 to 1,404 s each on 16 vCPUs (AMD EPYC).", "PBEsol single points without a core hole and with each, in VASP, from a semilocal warm-up, 3 runs (216 atoms): 297 to 682 s each on 16 vCPUs (AMD EPYC).", "PBEsol single point without a core hole, in VASP, from a semilocal warm-up (216 atoms): 156 s on 16 vCPUs (AMD EPYC)."]}